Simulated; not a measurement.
{"formula": "Ba3Sn2", "space_group": "P4_32_12", "property": "lattice thermal conductivity", "of": {"temperature_K": 600}, "method": {"name": "the phonons' Boltzmann equation with three-phonon, four-phonon and isotope scattering, and wave-like tunnelling between branches, on forces from r²SCAN", "program": "The DFT code, phono3py 4.13 and FourPhonon 1.3, with our own scripts for the force constants", "known_error": "In our test of r²SCAN near 300 K on 7 crystals with such strongly damped phonons, it was typically a factor of 1.4 from the measured value, and mostly too low."}, "notes": ["The conductivity is a mean over directions, for the perfect lattice as it is at 0 K, whether or not that survives to this temperature.", "The force constants were fitted to the forces in 70 randomly displaced supercells, with Born charges found by perturbation theory with r²SCAN.", "The strongest bonds set the cubic forces' share, which says little of a loosely held atom.", "The carriers' medians are weighted by the heat that each mode carries, and that of the free path needn't be the product of the other two. These medians follow whichever modes still carry the heat, so more scattering can raise them.", "Branches are counted from the lowest at each wavevector.", "The phonons' mesh has 363 wavevectors, and a listed mode's share of the heat is that of all its equivalent wavevectors together. The modes nearest Γ also stand for the longer waves that the mesh misses, so their shares, and those of the lowest frequencies, depend on the mesh.", "Tunnelling between branches is in the conductivity, and is left out of the shares of the heat and of the medians.", "An element's sites are numbered in the order in which the structure lists them.", "Wavevectors q are in the reciprocal axes of the conventional cell.", "The values leave out spin–orbit coupling."], "caution": "Some of these results are doubtful; see the notes after them.", "structure": {"cell": {"a": 6.68, "c": 18.021}, "sites": [["Ba", "4a", 0.1765, 0.1765, 0], ["Ba", "8b", 0.0834, 0.3411, 0.386], ["Sn", "8b", 0.0851, 0.1723, 0.7974]], "relaxed_in": "r²SCAN", "starting_structure": "a calculated one from the Materials Project"}, "values": {"conductivity_W_per_m_K": 0.43, "conductivity_by_axis_W_per_m_K": {"a": 0.43, "b": 0.43, "c": 0.43}, "isotopically_pure_conductivity_W_per_m_K": 0.43, "conductivity_in_100_nm_grains_W_per_m_K": 0.39, "frequency_below_which_heat_is_carried_in_100_nm_grains_cm-1": {"50%": 27, "90%": 66}, "percent_of_heat_by_the_lowest_three_branches_in_100_nm_grains": 55, "lattice_thermal_diffusivity_mm2_per_s": 0.42, "isochoric_heat_capacity_MJ_per_m3_K": 1.03, "heat_carriers": {"median_free_path_nm": 9.6, "median_speed_km_per_s": 1.6, "median_lifetime_ps": 5.1, "percent_of_heat_capacity_that_carries_half_the_heat": 0.74}, "frequency_below_which_heat_is_carried_cm-1": {"50%": 25, "90%": 64}, "percent_of_heat_by_frequency_cm-1": {"0 to 10": 7, "10 to 20": 35, "20 to 30": 21, "30 to 40": 13, "40 to 50": 8, "50 to 60": 6, "60 to 70": 5, "70 to 80": 2, "over 80": 4}, "percent_of_heat_by_branch": {"1": 20, "2": 23, "3": 18, "4": 6, "5": 9, "6": 2, "7 to 60": 23}, "modes_that_carry_the_most_heat": [{"branch": 3, "at": "q = (1/11, 0, 0)", "equivalent_wavevectors": 4, "frequency_cm-1": 14, "speed_km_per_s": 2.9, "lifetime_ps": 19, "percent_of_heat": 5.3}, {"branch": 2, "at": "q = (1/11, 0, 0)", "equivalent_wavevectors": 4, "frequency_cm-1": 9, "speed_km_per_s": 1.9, "lifetime_ps": 38, "percent_of_heat": 4.6}, {"branch": 1, "at": "q = (1/11, 0, 1/3)", "equivalent_wavevectors": 8, "frequency_cm-1": 13, "speed_km_per_s": 1.7, "lifetime_ps": 14, "percent_of_heat": 3.3}, {"branch": 3, "at": "q = (0, 0, 1/3)", "equivalent_wavevectors": 2, "frequency_cm-1": 19, "speed_km_per_s": 3.0, "lifetime_ps": 12, "percent_of_heat": 2.9}, {"branch": 2, "at": "q = (1/11, 0, 1/3)", "equivalent_wavevectors": 8, "frequency_cm-1": 14, "speed_km_per_s": 1.7, "lifetime_ps": 12, "percent_of_heat": 2.8}, {"branch": 5, "at": "q = (1/11, 1/11, 1/3)", "equivalent_wavevectors": 8, "frequency_cm-1": 27, "speed_km_per_s": 2.6, "lifetime_ps": 5.9, "percent_of_heat": 2.6}, {"branch": 3, "at": "q = (1/11, 1/11, 0)", "equivalent_wavevectors": 4, "frequency_cm-1": 18, "speed_km_per_s": 2.7, "lifetime_ps": 10, "percent_of_heat": 2.2}, {"branch": 1, "at": "q = (0, 0, 1/3)", "equivalent_wavevectors": 2, "frequency_cm-1": 11, "speed_km_per_s": 1.9, "lifetime_ps": 23, "percent_of_heat": 2.1}], "heat_capacity_weighted_anharmonic_linewidth_percent_of_frequency": 4.8, "cubic_forces_at_classical_thermal_displacements_percent_of_harmonic": 29, "four_phonon_percent_of_heat_carrying_phonons_scattering": 12, "tunnelling_percent_of_conductivity": 37}, "ground_state": {"method": "r²SCAN", "program": "dft", "energy_above_hull_meV_per_atom": 0, "magnetic_order": "none"}, "notes_on_the_results": {"notes": ["The conductivity would be 10% higher without four-phonon scattering, and unchanged in the relaxation-time approximation.", "Our own correction for the longest sound waves, which phono3py's mesh samples poorly, gives 9% of the conductivity.", "The grains' walls are taken to scatter every phonon. The conductivity in grains includes 0.16 W/(m K) of tunnelling, which was calculated again with the walls' scattering added to the modes' widths.", "Tunnelling isn't calculated again for the mean values without four-phonon scattering and with one isotope of each element, but is held at 0.16 W/(m K).", "By the fitted force constants, the lowest optical mode at Γ is 29 cm⁻¹, moving the atoms mostly perpendicular to c, with 61% of its kinetic energy on Ba (32% on Ba2 and 29% on Ba1) and 39% on Sn; and the lowest mode of the waves that double the cell, at Z, is 17 cm⁻¹, moving the atoms mostly perpendicular to c, with 63% of its kinetic energy on Ba (42% on Ba2 and 21% on Ba1) and 37% on Sn. Under 40 cm⁻¹ the fit can be off by tens of cm⁻¹, and can hide a weak instability. A mode can be low because its atoms are heavy, so these shares needn't show which atom is held most loosely.", "At 600 K its phonons are strongly damped. Heat then also shifts their frequencies, which is left out, and can change the value by a third or more.", "A separate calculation of its harmonic spectrum, by frozen waves, found no imaginary mode at its own wavevectors.", "The remaining notes are on the crystal's structure and ground state.", "At its size, the gap in r²SCAN is typically 20 to 40% too narrow, by our tests, and can be under half the real one."]}, "run_times": {"this_property": ["Drawing of randomly displaced supercells: 2 s on 4 vCPUs (Intel Xeon).", "r²SCAN single point, 62 runs: from 33 s (60 atoms, 3 k-points) to 7.8 min (100 atoms, 3 k-points) on 4 vCPUs, summing to 2.0 h.", "r²SCAN single point, 11 runs: from 12 s (60 atoms, 3 k-points) to 2.6 min (100 atoms, 8 k-points) on 16 vCPUs, summing to 8.5 min.", "r²SCAN single point (60 atoms, 12 k-points): 4 s on one H100 GPU.", "r²SCAN DFPT permittivity and Born charges with their ground state (20 atoms, 50 k-points, further k-points of its own for the field's response): 5.7 min on 16 vCPUs (AMD EPYC).", "phono3py and FourPhonon, phonon Boltzmann transport with three-phonon scattering and randomly sampled four-phonon processes, after a fit of force constants to given forces (20 atoms, 363 three-phonon q-points): 3.6 min on 16 vCPUs (AMD EPYC).", "Together these used 13 vCPU-hours and 4 s of an H100."]}}